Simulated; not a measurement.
{"material": "La₀.₅Y₀.₅InO₃/LaScO₃ on K₀.₅Ag₀.₅NbO₃(001)", "family": "junctions of perovskite oxides", "design": {"substrate": "K0.5Ag0.5NbO3", "face": "001", "first": "La0.5Y0.5InO3", "second": "LaScO3"}, "junction": "La₀.₅Y₀.₅InO₃/LaScO₃ on K₀.₅Ag₀.₅NbO₃(001)", "structure": "perovskite", "substrate": "K₀.₅Ag₀.₅NbO₃", "face": "(001)", "method": {"program": "dft", "version": "0.2.0 for most permittivities and relaxations of superlattices", "settings": "PAW at 520 eV. Each layer is relaxed in r²SCAN as a strained bulk crystal. Its band edges are those of a dielectric-dependent hybrid, which is PBE0 with its share of exact exchange set once to the inverse of the layer's electronic permittivity in r²SCAN. r²SCAN adds the shifts from a finer k-mesh and from spin–orbit coupling. The potentials at the atoms of an r²SCAN superlattice line up the two layers, whose middles are held while the interfaces relax, and the barriers are the mean of its two interfaces'."}, "check_against_measurements": {"summary": "The barrier for holes was compared with five measured junctions (Schafranek et al., 2011; Treske et al., 2015; Baniecki et al., 2017; Kim et al., 2019; Hoffmann et al., 2026), which are too few for a verdict. Two of the five are photoemission values that their authors think 0.3 and 0.4 eV too small, and two more junctions were left out since laboratories disagree. Its mean error was 0.58 eV in a value, more than the measured values' mean size of 0.34 eV, and 0.43 eV in a change between two junctions, which beats predicting no change (0.73 eV) only through one of the five. Two barriers calculated as 1.1 eV were measured as 0.16 and 0.30 eV, and one calculated as −0.54 eV as 0.15 eV. HSE06, which hadn't been chosen beforehand, did better on the same five, with 0.37 eV in a value and 0.16 eV in a change. The barrier for electrons did worse than predicting no change, with a mean error of 1.2 eV on six junctions, whose values were derived from valence offsets and gaps, or from tunnelling fits that their authors call underestimates (Kim et al., 2017 and 2019; Cho et al., 2021). Alloys and the gaps are unchecked.", "properties": {"barrier for holes": {"bar": "missed, with too few cases, an error in a change of 0.43 eV, against a bar of 0.35 and 0.73 for predicting no change, and an error in a value of 0.58 eV, against a bar of 0.17", "least_change_taken_as_resolved": "0.75 eV"}}, "failed": {"barrier for electrons": "an error in a change of 0.83 eV, against a bar of 0.13 and 0.27 for predicting no change"}}, "warnings": "An alloy is one small ordered cell, the interfaces are undoped, and the atoms don't vibrate. Whether a layer could be grown, or would relax its strain, separate or take another structure, is untested. Each bulk layer keeps a centre of inversion, so a ferroelectric is calculated unpolarised. The superlattice's free planes can polarise. In five junctions with a titanate, barring their moves in the plane changed the r²SCAN line-up by up to 0.05 eV. Relaxed in the DFT code's r²SCAN, eleven alloys' lattice constants lay from 0.1% below to 0.8% above the interpolated ones, so an alloy's strains can be out by that much. Two B cations in equal amounts are in rock-salt order, whose gap may be far from a random alloy's. The layers share an AO plane at one interface and a BO₂ plane at the other, and the barriers are the mean of the two. Those planes leave no charge even where the cations' valences differ, so any electron gas is left out.", "definitions": "The barrier for electrons is the second layer's conduction edge less the first's, and that for holes is the first's valence edge less the second's. Of the four methods, the last is the result, and the only one that the check against measurements speaks of. The substrate only sets the lattice in the plane. Strain is positive under tension, against a lattice that in an alloy is interpolated linearly between calculated ones.", "barriers_from_the_first_layer_into_the_second_eV": {"r²SCAN": {"electrons": 0.759, "holes": 0.264}, "HSE06": {"electrons": 1.206, "holes": 0.293}, "dielectric-dependent hybrid": {"electrons": 1.136, "holes": 0.19}, "that hybrid with spin–orbit coupling": {"electrons": 1.14, "holes": 0.186}}, "calculated_alignment": "straddling (type I)", "layers": [{"material": "La₀.₅Y₀.₅InO₃", "is_an_ordered_model_of_an_alloy": true, "strains_along_the_cell_vectors_in_the_plane_percent": [-2.68, -2.68], "principal_strains_in_the_plane_percent": [-2.68, -2.68], "strain_along_the_growth_percent": 3.91, "mean_bonds_A": {"In–O": 2.156}, "mean_B_O_B_angles_degrees": {"in the plane": 139.6, "across the plane": 140.8}, "electronic_permittivity_r2scan": 4.32, "share_of_exact_exchange": 0.232, "orbitals_of_the_edges_r2scan": {"valence": {"O 2p": 0.931, "In 4d": 0.061}, "conduction": {"O 2s": 0.265, "O 2p": 0.141, "In 5s": 0.325, "La 5s": 0.011, "La 6s": 0.146, "La 4f": 0.006, "Y 4s": 0.006, "Y 5s": 0.097}}, "gap_eV": {"r²SCAN": 3.469, "HSE06": 4.322, "dielectric-dependent hybrid": 4.883, "that hybrid with spin–orbit coupling": 4.883}, "structure_before_relaxing_A": {"symbols": ["O", "O", "O", "O", "O", "O", "O", "O", "O", "O", "O", "O", "In", "In", "In", "In", "La", "Y", "La", "Y"], "cell": [[5.603, 0.0, 0.0], [0.0, 5.603, 0.0], [0.0, 0.0, 8.275542]], "positions": [[1.260675, 1.540825, -0.206879], [4.062175, 1.260675, 0.206879], [1.540825, 4.342325, -0.206879], [4.342325, 4.062175, 0.206879], [0.280163, 0.0, 2.068886], [2.521337, 2.8015, 2.068886], [1.260675, 1.540825, 4.34465], [4.062175, 1.260675, 3.930892], [1.540825, 4.342325, 4.34465], [4.342325, 4.062175, 3.930892], [-0.280163, 0.0, 6.206657], [3.081663, 2.8015, 6.206657], [0.0, 0.0, 0.0], [2.8015, 2.8015, 0.0], [0.0, 0.0, 4.137771], [2.8015, 2.8015, 4.137771], [2.8015, 0.0, 2.068886], [0.0, 2.8015, 2.068886], [2.8015, 0.0, 6.206657], [0.0, 2.8015, 6.206657]]}, "structure_after_relaxing_A": {"symbols": ["O", "O", "O", "O", "O", "O", "O", "O", "O", "O", "O", "O", "In", "In", "In", "In", "La", "Y", "La", "Y"], "cell": [[5.603, 0.0, 0.0], [0.0, 5.603, 0.0], [0.0, 0.0, 8.460727]], "positions": [[1.083835, 1.717726, 7.831097], [3.922061, 1.134696, 0.566837], [1.680939, 4.468304, 7.89389], [4.519165, 3.885274, 0.62963], [0.600694, 0.343325, 2.115182], [2.015619, 3.017196, 2.115182], [1.083835, 1.717726, 4.859993], [3.922061, 1.134696, 3.663527], [1.680939, 4.468304, 4.7972], [4.519165, 3.885274, 3.600734], [5.002306, -0.343325, 6.345545], [3.587381, 2.585804, 6.345545], [0.0, -0.0, -0.0], [2.8015, 2.8015, -0.0], [0.0, -0.0, 4.230364], [2.8015, 2.8015, 4.230364], [2.870889, -0.283728, 2.115182], [-0.145379, 2.497265, 2.115182], [2.732111, 0.283728, 6.345545], [0.145379, 3.105735, 6.345545]]}}, {"material": "LaScO₃", "is_an_ordered_model_of_an_alloy": false, "strains_along_the_cell_vectors_in_the_plane_percent": [-2.27, -2.27], "principal_strains_in_the_plane_percent": [-2.27, -2.27], "strain_along_the_growth_percent": 1.89, "mean_bonds_A": {"Sc–O": 2.085}, "mean_B_O_B_angles_degrees": {"in the plane": 148.2, "across the plane": 150.8}, "electronic_permittivity_r2scan": 4.65, "share_of_exact_exchange": 0.215, "orbitals_of_the_edges_r2scan": {"valence": {"O 2p": 0.959, "Sc 3p": 0.005, "La 5p": 0.011, "La 5d": 0.019, "La 4f": 0.006}, "conduction": {"O 2p": 0.027, "Sc 3d": 0.632, "La 5d": 0.114, "La 4f": 0.226}}, "gap_eV": {"r²SCAN": 4.491, "HSE06": 5.822, "dielectric-dependent hybrid": 6.209, "that hybrid with spin–orbit coupling": 6.209}, "structure_before_relaxing_A": {"symbols": ["O", "O", "O", "O", "O", "O", "O", "O", "O", "O", "O", "O", "Sc", "Sc", "Sc", "Sc", "La", "La", "La", "La"], "cell": [[5.603, 0.0, 0.0], [0.0, 5.603, 0.0], [0.0, 0.0, 8.21934]], "positions": [[1.260675, 1.540825, -0.205501], [4.062175, 1.260675, 0.205501], [1.540825, 4.342325, -0.205501], [4.342325, 4.062175, 0.205501], [0.280126, 0.0, 2.054835], [2.521374, 2.8015, 2.054835], [1.260675, 1.540825, 4.315171], [4.062175, 1.260675, 3.904169], [1.540825, 4.342325, 4.315171], [4.342325, 4.062175, 3.904169], [-0.280126, 0.0, 6.164505], [3.081626, 2.8015, 6.164505], [0.0, 0.0, 0.0], [2.8015, 2.8015, 0.0], [0.0, 0.0, 4.10967], [2.8015, 2.8015, 4.10967], [2.8015, 0.0, 2.054835], [0.0, 2.8015, 2.054835], [2.8015, 0.0, 6.164505], [0.0, 2.8015, 6.164505]]}, "structure_after_relaxing_A": {"symbols": ["O", "O", "O", "O", "O", "O", "O", "O", "O", "O", "O", "O", "Sc", "Sc", "Sc", "Sc", "La", "La", "La", "La"], "cell": [[5.603, 0.0, 0.0], [0.0, 5.603, 0.0], [0.0, 0.0, 8.260364]], "positions": [[1.139414, 1.665123, 7.834999], [3.940914, 1.136377, 0.425366], [1.662086, 4.466623, 7.834999], [4.463586, 3.937877, 0.425366], [0.519755, 0.140458, 2.065091], [2.281745, 2.941958, 2.065091], [1.139414, 1.665123, 4.555548], [3.940914, 1.136377, 3.704816], [1.662086, 4.466623, 4.555548], [4.463586, 3.937877, 3.704816], [5.083245, -0.140458, 6.195273], [3.321255, 2.661042, 6.195273], [-0.0, 0.0, -0.0], [2.8015, 2.8015, -0.0], [0.0, 0.0, 4.130182], [2.8015, 2.8015, 4.130182], [2.862861, -0.211818, 2.065091], [-0.061361, 2.589682, 2.065091], [2.740139, 0.211818, 6.195273], [0.061361, 3.013318, 6.195273]]}}], "superlattice": {"thicknesses_A": {"La₀.₅Y₀.₅InO₃": 23.3, "LaScO₃": 26.8}, "atoms_held": [1, 3, 6, 8, 11, 14, 17, 20, 23, 26, 29, 31, 34, 36, 39, 42, 45, 48, 51, 53, 56, 59, 63, 66, 70, 73, 76, 79, 82, 85, 89, 92, 95, 98, 102, 105, 108, 111, 115, 118], "structure_before_relaxing_A": {"symbols": ["O", "O", "O", "O", "O", "O", "O", "O", "O", "O", "O", "O", "O", "O", "O", "O", "O", "O", "O", "O", "O", "O", "O", "O", "O", "O", "O", "O", "O", "O", "O", "O", "O", "In", "In", "In", "In", "In", "In", "In", "In", "In", "In", "In", "La", "La", "La", "Y", "Y", "Y", "La", "La", "Y", "Y", "Y", "O", "O", "O", "O", "O", "O", "O", "O", "O", "O", "O", "O", "O", "O", "O", "O", "O", "O", "O", "O", "O", "O", "O", "O", "O", "O", "O", "O", "O", "O", "O", "O", "O", "O", "O", "O", "O", "O", "O", "Sc", "Sc", "Sc", "Sc", "Sc", "Sc", "Sc", "Sc", "Sc", "Sc", "Sc", "Sc", "Sc", "La", "La", "La", "La", "La", "La", "La", "La", "La", "La", "La", "La", "La"], "cell": [[5.603, 0.0, 0.0], [0.0, 5.603, 0.0], [0.0, 0.0, 50.113182]], "positions": [[1.083835, 1.717726, 49.483552], [1.083835, 1.717726, 7.831097], [1.083835, 1.717726, 16.291824], [3.922061, 1.134696, 9.027564], [3.922061, 1.134696, 17.488291], [1.680939, 4.468304, 49.546345], [1.680939, 4.468304, 7.89389], [1.680939, 4.468304, 16.354617], [4.519165, 3.885274, 9.090357], [4.519165, 3.885274, 17.551084], [0.600694, 0.343325, 2.115182], [0.600694, 0.343325, 10.575909], [0.600694, 0.343325, 19.036636], [2.015619, 3.017196, 2.115182], [2.015619, 3.017196, 10.575909], [2.015619, 3.017196, 19.036636], [1.083835, 1.717726, 4.859993], [1.083835, 1.717726, 13.32072], [1.083835, 1.717726, 21.781447], [3.922061, 1.134696, 3.663527], [3.922061, 1.134696, 12.124254], [3.922061, 1.134696, 20.584981], [1.680939, 4.468304, 4.7972], [1.680939, 4.468304, 13.257927], [1.680939, 4.468304, 21.718654], [4.519165, 3.885274, 3.600734], [4.519165, 3.885274, 12.061461], [4.519165, 3.885274, 20.522188], [5.002306, 5.259675, 6.345545], [5.002306, 5.259675, 14.806272], [3.587381, 2.585804, 6.345545], [3.587381, 2.585804, 14.806272], [3.587381, 2.585804, 23.266999], [-0.0, -0.0, -0.0], [-0.0, -0.0, 8.460727], [-0.0, -0.0, 16.921454], [2.8015, 2.8015, 8.460727], [2.8015, 2.8015, 16.921454], [-0.0, -0.0, 4.230364], [-0.0, -0.0, 12.691091], [-0.0, -0.0, 21.151818], [2.8015, 2.8015, 4.230364], [2.8015, 2.8015, 12.691091], [2.8015, 2.8015, 21.151818], [2.870889, 5.319272, 2.115182], [2.870889, 5.319272, 10.575909], [2.870889, 5.319272, 19.036636], [5.457621, 2.497265, 2.115182], [5.457621, 2.497265, 10.575909], [5.457621, 2.497265, 19.036636], [2.732111, 0.283728, 6.345545], [2.732111, 0.283728, 14.806272], [0.145379, 3.105735, 6.345545], [0.145379, 3.105735, 14.806272], [0.145379, 3.105735, 23.266999], [1.139414, 1.665123, 24.906725], [1.139414, 1.665123, 33.167089], [1.139414, 1.665123, 41.427453], [3.940914, 1.136377, 25.757456], [3.940914, 1.136377, 34.01782], [3.940914, 1.136377, 42.278184], [3.940914, 1.136377, 0.425366], [1.662086, 4.466623, 24.906725], [1.662086, 4.466623, 33.167089], [1.662086, 4.466623, 41.427453], [4.463586, 3.937877, 25.757456], [4.463586, 3.937877, 34.01782], [4.463586, 3.937877, 42.278184], [4.463586, 3.937877, 0.425366], [0.519755, 0.140458, 27.397181], [0.519755, 0.140458, 35.657545], [0.519755, 0.140458, 43.917909], [2.281745, 2.941958, 27.397181], [2.281745, 2.941958, 35.657545], [2.281745, 2.941958, 43.917909], [1.139414, 1.665123, 29.887638], [1.139414, 1.665123, 38.148002], [1.139414, 1.665123, 46.408366], [3.940914, 1.136377, 29.036906], [3.940914, 1.136377, 37.29727], [3.940914, 1.136377, 45.557634], [1.662086, 4.466623, 29.887638], [1.662086, 4.466623, 38.148002], [1.662086, 4.466623, 46.408366], [4.463586, 3.937877, 29.036906], [4.463586, 3.937877, 37.29727], [4.463586, 3.937877, 45.557634], [5.083245, 5.462542, 23.266999], [5.083245, 5.462542, 31.527363], [5.083245, 5.462542, 39.787727], [5.083245, 5.462542, 48.048091], [3.321255, 2.661042, 31.527363], [3.321255, 2.661042, 39.787727], [3.321255, 2.661042, 48.048091], [-0.0, -0.0, 25.33209], [-0.0, -0.0, 33.592454], [-0.0, -0.0, 41.852818], [2.8015, 2.8015, 25.33209], [2.8015, 2.8015, 33.592454], [2.8015, 2.8015, 41.852818], [2.8015, 2.8015, -0.0], [-0.0, -0.0, 29.462272], [-0.0, -0.0, 37.722636], [-0.0, -0.0, 45.983], [2.8015, 2.8015, 29.462272], [2.8015, 2.8015, 37.722636], [2.8015, 2.8015, 45.983], [2.862861, 5.391182, 27.397181], [2.862861, 5.391182, 35.657545], [2.862861, 5.391182, 43.917909], [5.541639, 2.589682, 27.397181], [5.541639, 2.589682, 35.657545], [5.541639, 2.589682, 43.917909], [2.740139, 0.211818, 23.266999], [2.740139, 0.211818, 31.527363], [2.740139, 0.211818, 39.787727], [2.740139, 0.211818, 48.048091], [0.061361, 3.013318, 31.527363], [0.061361, 3.013318, 39.787727], [0.061361, 3.013318, 48.048091]]}, "structure_after_relaxing_A": {"symbols": ["O", "O", "O", "O", "O", "O", "O", "O", "O", "O", "O", "O", "O", "O", "O", "O", "O", "O", "O", "O", "O", "O", "O", "O", "O", "O", "O", "O", "O", "O", "O", "O", "O", "In", "In", "In", "In", "In", "In", "In", "In", "In", "In", "In", "La", "La", "La", "Y", "Y", "Y", "La", "La", "Y", "Y", "Y", "O", "O", "O", "O", "O", "O", "O", "O", "O", "O", "O", "O", "O", "O", "O", "O", "O", "O", "O", "O", "O", "O", "O", "O", "O", "O", "O", "O", "O", "O", "O", "O", "O", "O", "O", "O", "O", "O", "O", "Sc", "Sc", "Sc", "Sc", "Sc", "Sc", "Sc", "Sc", "Sc", "Sc", "Sc", "Sc", "Sc", "La", "La", "La", "La", "La", "La", "La", "La", "La", "La", "La", "La", "La"], "cell": [[5.603, 0.0, 0.0], [0.0, 5.603, 0.0], [0.0, 0.0, 50.113182]], "positions": [[1.16572, 1.673064, 49.642355], [1.083835, 1.717726, 7.831097], [1.083535, 1.71528, 16.291784], [3.922061, 1.134696, 9.027564], [3.922031, 1.139787, 17.500274], [1.742693, 4.481026, 49.680335], [1.680939, 4.468304, 7.89389], [1.675998, 4.467143, 16.356335], [4.519165, 3.885274, 9.090357], [4.51041, 3.890509, 17.560687], [0.592718, 0.333875, 2.157119], [0.600694, 0.343325, 10.575909], [0.598282, 0.346768, 19.050625], [2.040988, 3.004749, 2.085646], [2.015619, 3.017196, 10.575909], [2.001969, 3.018852, 19.050107], [1.081398, 1.720053, 4.860492], [1.083835, 1.717726, 13.32072], [1.080424, 1.708654, 21.835568], [3.912677, 1.137896, 3.658294], [3.922061, 1.134696, 12.124254], [3.919458, 1.139428, 20.596012], [1.667107, 4.46074, 4.804343], [1.680939, 4.468304, 13.257927], [1.664048, 4.457364, 21.754741], [4.504365, 3.896187, 3.559745], [4.519165, 3.885274, 12.061461], [4.500624, 3.890403, 20.532612], [4.994937, 5.258207, 6.346463], [5.002306, 5.259675, 14.806272], [3.588529, 2.587192, 6.3401], [3.587381, 2.585804, 14.806272], [3.543778, 2.615496, 23.285454], [0.013512, -0.021529, 0.063789], [0.0, 0.0, 8.460727], [-0.001874, 0.001434, 16.928612], [2.8015, 2.8015, 8.460727], [2.795202, 2.801738, 16.928839], [-0.01373, 0.000431, 4.241179], [0.0, 0.0, 12.691091], [-0.001868, -0.000629, 21.16533], [2.79894, 2.80887, 4.220171], [2.8015, 2.8015, 12.691091], [2.783195, 2.794837, 21.169249], [2.865935, 5.341307, 2.089349], [2.870889, 5.319272, 10.575909], [2.870015, 5.319236, 19.049697], [5.463349, 2.497404, 2.094369], [5.457621, 2.497265, 10.575909], [5.44128, 2.500111, 19.049592], [2.724721, 0.287833, 6.339734], [2.732111, 0.283728, 14.806272], [0.148412, 3.104756, 6.348886], [0.145379, 3.105735, 14.806272], [0.128262, 3.10296, 23.317953], [1.098197, 1.709106, 24.826463], [1.139414, 1.665123, 33.167089], [1.138388, 1.665564, 41.427832], [3.905249, 1.114378, 25.752098], [3.940914, 1.136377, 34.01782], [3.938757, 1.13525, 42.276807], [3.946631, 1.179683, 0.553595], [1.622171, 4.433189, 24.862671], [1.662086, 4.466623, 33.167089], [1.66212, 4.467539, 41.429535], [4.45114, 3.951005, 25.788698], [4.463586, 3.937877, 34.01782], [4.463698, 3.937057, 42.27714], [4.504305, 3.852068, 0.563768], [0.524843, 0.153554, 27.3739], [0.519755, 0.140458, 35.657545], [0.514907, 0.142207, 43.91808], [2.28655, 2.934796, 27.381487], [2.281745, 2.941958, 35.657545], [2.281851, 2.94116, 43.919643], [1.14646, 1.663826, 29.88456], [1.139414, 1.665123, 38.148002], [1.133565, 1.669124, 46.406054], [3.947151, 1.133531, 29.039279], [3.940914, 1.136377, 37.29727], [3.934432, 1.137608, 45.561612], [1.671852, 4.468639, 29.872987], [1.662086, 4.466623, 38.148002], [1.65881, 4.46938, 46.395035], [4.473637, 3.934624, 29.034311], [4.463586, 3.937877, 37.29727], [4.457822, 3.940011, 45.551097], [5.025113, 5.292411, 23.28011], [5.088949, 5.461062, 31.521852], [5.083245, 5.462542, 39.787727], [5.062079, 5.441351, 48.038049], [3.322786, 2.661126, 31.52424], [3.321255, 2.661042, 39.787727], [3.332378, 2.657814, 48.071068], [-0.017597, 0.012594, 25.301142], [0.0, 0.0, 33.592454], [-0.001822, 0.00035, 41.85243], [2.827095, 2.809509, 25.299983], [2.8015, 2.8015, 33.592454], [2.80124, 2.801234, 41.853711], [2.776199, 2.792001, 0.059962], [0.006952, 0.001297, 29.453287], [0.0, 0.0, 37.722636], [-0.00638, -0.000107, 45.980387], [2.807622, 2.797317, 29.454086], [2.8015, 2.8015, 37.722636], [2.802033, 2.806883, 45.989487], [2.868738, 5.381341, 27.408574], [2.862861, 5.391182, 35.657545], [2.858721, 5.390755, 43.9163], [5.552167, 2.594395, 27.383997], [5.541639, 2.589682, 35.657545], [5.54209, 2.59072, 43.918474], [2.731865, 0.256787, 23.307803], [2.743595, 0.210805, 31.524967], [2.740139, 0.211818, 39.787727], [2.729298, 0.229825, 48.021033], [0.063532, 3.012762, 31.522118], [0.061361, 3.013318, 39.787727], [0.058541, 3.014718, 48.053475]]}}, "run_times": ["r²SCAN relaxation of a strained layer in the DFT code, 4 runs (20 atoms): 48 to 116 s each on 16 vCPUs (Intel Xeon).", "r²SCAN bands and permittivity of a strained layer in the DFT code, 2 runs (20 atoms): 63 to 172 s each on 16 vCPUs (AMD EPYC, Intel Xeon).", "r²SCAN, HSE06, dielectric-dependent hybrid and spin–orbit levels of a strained layer in the DFT code, 2 runs (20 atoms): 253 to 347 s each on 16 vCPUs (Intel Xeon).", "r²SCAN relaxation of the superlattice (120 atoms): 468 s on 16 vCPUs (Intel Xeon)."]}